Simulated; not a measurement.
{"formula": "B4C", "space_group": "R-3m", "property": "infrared spectrum", "method": {"name": "r²SCAN, from the harmonic vibrations at Γ and the Born charges", "program": "dft", "known_error": "In our tests of r²SCAN on 200 measured infrared and Raman lines of 41 crystals, half of the frequencies were within 1.6% and nine in ten within 7%, soft ones worst, but no intensity was compared with a measurement."}, "notes": ["By symmetry, the optical modes are 5A1g + 7Eg, seen in Raman spectra alone; 5A2u + 7Eu, seen in infrared spectra alone; and 2A1u + 2A2g, seen in neither.", "Only a few kinds of bond are examined in naming a mode's motion, so it may also stretch others.", "The lines are at their harmonic, transverse frequencies. Stability away from Γ wasn't calculated. Intensities are areas, averaged over directions and for a mole of the formula as it's written. A relative one has the largest as 100, and is null where symmetry forbids the line. Brackets give the direction of the field that is absorbed. Only the main shares of the kinetic energy are given.", "The remaining notes are on the crystal's structure and ground state.", "A real form can lie above another if it is made at high pressure or temperature. DFT can also misrank two forms, as r²SCAN puts rutile above anatase, and hcp Co above bcc.", "The gap in r²SCAN is typically 20 to 30% too narrow, by our tests."], "structure": {"cell": {"a": 5.632, "c": 12.076}, "sites": [["B", "18h", 0.1079, 0.8921, 0.3861], ["B", "18h", 0.166, 0.834, 0.1404], ["C", "3a", 0, 0, 0], ["C", "6c", 0, 0, 0.1098]], "relaxed_in": "r²SCAN", "starting_structure": "a calculated one from the Alexandria database"}, "values": {"infrared_active_lines": 12, "strongest_line_cm-1": 1726, "its_intensity_km_per_mol": 1262, "total_intensity_km_per_mol": 2340, "highest_polar_longitudinal_frequency_cm-1": 1783, "lines": [{"frequency_cm-1": 439, "symmetry": "A2u (∥ c)", "relative_intensity": 3, "raman_active": false, "kinetic_energy": "C 71%, B 29%", "motion": "shifts C₃ groups"}, {"frequency_cm-1": 490, "symmetry": "A2g", "relative_intensity": null, "raman_active": false, "kinetic_energy": "B 100%"}, {"frequency_cm-1": 494, "symmetry": "Eg", "relative_intensity": null, "raman_active": true, "kinetic_energy": "C 56%, B 44%", "motion": "turns C₃ groups"}, {"frequency_cm-1": 509, "symmetry": "Eu (⊥ c)", "relative_intensity": 0, "raman_active": false, "kinetic_energy": "C 66%, B 34%"}, {"frequency_cm-1": 533, "symmetry": "Eg", "relative_intensity": null, "raman_active": true, "kinetic_energy": "B 99%"}, {"frequency_cm-1": 535, "symmetry": "Eu (⊥ c)", "relative_intensity": 0, "raman_active": false, "kinetic_energy": "B 98%"}, {"frequency_cm-1": 583, "symmetry": "A1u", "relative_intensity": null, "raman_active": false, "kinetic_energy": "B 100%"}, {"frequency_cm-1": 626, "symmetry": "Eu (⊥ c)", "relative_intensity": 0, "raman_active": false, "kinetic_energy": "B 85%, C 15%"}, {"frequency_cm-1": 695, "symmetry": "A1g", "relative_intensity": null, "raman_active": true, "kinetic_energy": "B 100%", "motion": "stretches B–B"}, {"frequency_cm-1": 715, "symmetry": "A2u (∥ c)", "relative_intensity": 0, "raman_active": false, "kinetic_energy": "B 100%", "motion": "stretches B–B"}, {"frequency_cm-1": 724, "symmetry": "Eu (⊥ c)", "relative_intensity": 7, "raman_active": false, "kinetic_energy": "B 53%, C 47%"}, {"frequency_cm-1": 752, "symmetry": "Eg", "relative_intensity": null, "raman_active": true, "kinetic_energy": "B 97%", "motion": "stretches B–B"}, {"frequency_cm-1": 760, "symmetry": "A1g", "relative_intensity": null, "raman_active": true, "kinetic_energy": "B 98%"}, {"frequency_cm-1": 792, "symmetry": "Eu (⊥ c)", "relative_intensity": 2, "raman_active": false, "kinetic_energy": "B 82%, C 18%"}, {"frequency_cm-1": 796, "symmetry": "Eg", "relative_intensity": null, "raman_active": true, "kinetic_energy": "B 81%, C 19%"}, {"frequency_cm-1": 817, "symmetry": "Eu (⊥ c)", "relative_intensity": 11, "raman_active": false, "kinetic_energy": "B 83%, C 17%", "motion": "stretches B–B"}, {"frequency_cm-1": 818, "symmetry": "Eg", "relative_intensity": null, "raman_active": true, "kinetic_energy": "B 94%", "motion": "stretches B–B"}, {"frequency_cm-1": 824, "symmetry": "A2g", "relative_intensity": null, "raman_active": false, "kinetic_energy": "B 100%"}, {"frequency_cm-1": 853, "symmetry": "A2u (∥ c)", "relative_intensity": 29, "raman_active": false, "kinetic_energy": "B 96%"}, {"frequency_cm-1": 865, "symmetry": "A1u", "relative_intensity": null, "raman_active": false, "kinetic_energy": "B 100%", "motion": "stretches B–B"}, {"frequency_cm-1": 902, "symmetry": "A2u (∥ c)", "relative_intensity": 0, "raman_active": false, "kinetic_energy": "B 95%", "motion": "stretches B–B"}, {"frequency_cm-1": 981, "symmetry": "Eg", "relative_intensity": null, "raman_active": true, "kinetic_energy": "B 86%", "motion": "stretches B–B and B–C"}, {"frequency_cm-1": 989, "symmetry": "A1g", "relative_intensity": null, "raman_active": true, "kinetic_energy": "B 97%", "motion": "stretches B–B"}, {"frequency_cm-1": 993, "symmetry": "Eu (⊥ c)", "relative_intensity": 31, "raman_active": false, "kinetic_energy": "B 88%", "motion": "stretches B–B and B–C"}, {"frequency_cm-1": 1081, "symmetry": "Eg", "relative_intensity": null, "raman_active": true, "kinetic_energy": "B 99%", "motion": "stretches B–B"}, {"frequency_cm-1": 1088, "symmetry": "A1g", "relative_intensity": null, "raman_active": true, "kinetic_energy": "B 99%", "motion": "stretches B–B"}, {"frequency_cm-1": 1165, "symmetry": "A1g", "relative_intensity": null, "raman_active": true, "kinetic_energy": "C 93%", "motion": "stretches C–C symmetrically"}, {"frequency_cm-1": 1726, "symmetry": "A2u (∥ c)", "relative_intensity": 100, "raman_active": false, "kinetic_energy": "C 98%", "motion": "stretches C–C antisymmetrically"}]}, "ground_state": {"method": "r²SCAN", "program": "dft", "energy_above_hull_meV_per_atom": 78, "magnetic_order": "none"}, "notes_on_the_results": {"notes": ["The Born charges, as means over directions and each element's atoms, are 0.11 for B and −0.44 for C. A line's dipole needn't follow from the mean Born charges, since their principal values run from −0.35 to 1.31 for B and from −2.76 to 6.25 for C.", "The remaining notes are on the crystal's structure and ground state.", "The crystal lies 78 meV per atom above another structure of this formula, one from the Materials Project in space group Cm."]}, "run_times": {"this_property": ["r²SCAN DFPT Γ-point phonons, permittivity and Born charges with their ground state (15 atoms, 175 k-points, further k-points of its own for the field's response): 18 s on 16 vCPUs (AMD EPYC)."]}}